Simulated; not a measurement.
{"formula": "Cd(OH)Cl", "space_group": "P6_3mc", "property": "orbital make-up of the electronic states", "method": {"name": "r²SCAN+rVV10, with Löwdin's projections of the states", "program": "our DFT code", "known_error": "In our tests on 61 crystals, our DFT code and VASP agreed within 0.05 eV on a centre and 1 point on a share nine times in ten, but another choice of orbitals often changes a share by 10 to 60% of itself, and typically moves a centre by 0.1 eV, or by 0.3 for an early metal's d and 0.7 for a metal's p."}, "notes": ["Our DFT code projects the states on free atoms' orbitals, made orthogonal by Löwdin's method, and our own script averages over energy, so counts and shares are approximate.", "A shell's centre is the mean energy of the middle 80% of its filled states, over all its element's atoms, and its marks are the means around their 10% and 90% points. Its count includes its share of the bonds, so a formally empty shell has one too.", "What a shell has below the lowest energy that is counted, as in the 2s bands of N, O and F, is left out, so its count can be short.", "In our tests against measurement (in arXiv:1505.05245 and arXiv:2007.11150), r²SCAN put the d states of Zn and Cd 1.6 to 3.2 eV too high.", "Energies are from the valence-band top, and states are counted down to −12 eV, or −17 for Cd 4d. A shell may have gaps between its marks, so its centre is a mean and needn't be a level. Weight in a distant band can pull a mark far out, and the centre too.", "The shares of the highest filled and the lowest empty state are means over any states that are degenerate with them. Those within 0.3 eV can differ, since a flatter band nearby can outweigh that state.", "The remaining notes are on the crystal's structure and ground state.", "The gap in r²SCAN+rVV10 is typically 20 to 30% too narrow, by our tests."], "caution": "Some of these results are doubtful; see the notes after them.", "structure": {"cell": {"a": 3.674, "c": 10.079}, "sites": [["Cd", "2b", "1/3", "2/3", 0], ["O", "2a", 0, 0, 0.0773], ["H", "2a", 0, 0, 0.1735], ["Cl", "2b", "1/3", "2/3", 0.3311]], "relaxed_in": "r²SCAN+rVV10", "starting_structure": "a measured one from the Crystallography Open Database"}, "values": {"filled_shells": {"Cd 4d": {"electrons_per_atom": 10.0, "centre_eV": -6.11, "lower_mark_eV": -6.7, "upper_mark_eV": -4.6}, "O 2p": {"electrons_per_atom": 5.2, "centre_eV": -2.71, "lower_mark_eV": -6.4, "upper_mark_eV": -0.4}, "H 1s": {"electrons_per_atom": 0.3, "centre_eV": -5.23, "lower_mark_eV": -6.8, "upper_mark_eV": -2.7}, "Cl 3p": {"electrons_per_atom": 5.7, "centre_eV": -1.43, "lower_mark_eV": -3.4, "upper_mark_eV": -0.3}}, "shares_within_0.3_eV_of_the_valence_band_top_percent": {"Cl 3p": 57, "O 2p": 34, "Cd 4d": 8, "the rest": 1}, "shares_within_0.3_eV_of_the_conduction_band_bottom_percent": {"H 1s": 7, "Cl 3p": 5, "O 2p": 2, "the rest": 86}, "shares_of_the_highest_filled_state_percent": {"Cl 3p": 55, "O 2p": 35, "Cd 4d": 9, "the rest": 1}, "shares_of_the_lowest_empty_state_percent": {"H 1s": 7, "Cl 3p": 3, "the rest": 89}}, "ground_state": {"method": "r²SCAN+rVV10", "program": "our DFT code", "energy_above_hull_meV_per_atom": 0, "magnetic_order": "none"}, "notes_on_the_results": {"notes": ["The rest of the states lies in shells that aren't named, such as most elements' outer s, or in no orbital, as between the atoms. At the conduction-band bottom it is so large that the named shells are a poor description. Most metals' empty p shells aren't projected on, so their neighbours' counts and shares take in part of that weight."]}, "run_times": {"this_property": ["Our DFT code, r²SCAN+rVV10 single point with density of states (8 atoms, 192 k-points, 1,734-point k-mesh for the density of states): 8 s on 16 vCPUs (AMD EPYC)."]}}